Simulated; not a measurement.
{"formula": "Al7C3N3", "space_group": "P6_3mc", "property": "vacancy", "of": {"defect": "N vacancy", "site": ["N", "2b", "1/3", "2/3", 0.9773], "charge": 0}, "method": {"name": "r²SCAN supercell, relaxed in a fixed cell", "program": "dft", "known_error": "In 25 pure metals the vacancy's energy was 0.3 eV from the measured one on average and up to 1.1 eV off; no alloy or metallic compound was checked, and of magnetic compounds only two oxides, whose O vacancies were 0.3 and 0.9 eV too high."}, "notes": ["It is in a supercell of 182 atoms that repeats every 8.6 Å.", "Its cell was run without spin, so no moment was looked for.", "In the compound the chemical potential of N is at most its element's, and wherever it is lower, the vacancy costs less by as much.", "An element's sites are numbered in the order in which the structure lists them."], "values": {"formation_energy_with_its_atom_put_in_its_element_eV": 4.38, "the_same_with_no_atom_moved_eV": 5.03, "element_as": "N₂ molecules", "change_of_net_moment_muB": null}, "structure": {"cell": {"a": 3.232, "c": 31.858}, "sites": [["Al", "2a", 0, 0, 0], ["Al", "2a", 0, 0, 0.1302], ["Al", "2a", 0, 0, 0.2807], ["Al", "2b", "1/3", "2/3", 0.0726], ["Al", "2b", "1/3", "2/3", 0.2019], ["Al", "2b", "1/3", "2/3", 0.3589], ["Al", "2b", "1/3", "2/3", 0.9206], ["C", "2a", 0, 0, 0.0601], ["C", "2a", 0, 0, 0.3888], ["C", "2b", "1/3", "2/3", 0.1409], ["N", "2a", 0, 0, 0.2231], ["N", "2b", "1/3", "2/3", 0.3012], ["N", "2b", "1/3", "2/3", 0.9773]], "relaxed_in": "r²SCAN", "starting_structure": "a measured one from the Crystallography Open Database"}, "ground_state": {"method": "r²SCAN", "program": "dft", "energy_above_hull_meV_per_atom": 110, "magnetic_order": "none"}, "notes_on_the_results": {"notes": ["Of the sites that DFT relaxed, the cheapest is N3.", "Relaxing moves the nearest atoms: 4 Al by between 0.19 Å inwards and 0.23 Å outwards.", "A learned potential (PET-OMat) gave DFT its first guesses, and found no other low minimum by pushing the atoms around this vacancy. Also relaxed: N1, 0.05 eV higher (its largest move is Al's 0.20 Å); N2, 1.17 eV higher (its largest move is Al's 0.30 Å). Part of that comparison is only on the relaxation's coarser k-points."]}, "run_times": {"this_property": ["Choice of a supercell: 1 s on 16 vCPUs (Intel Xeon).", "The learned potential PET-OMat, relaxations of a supercell with a vacancy (181 atoms, 3 defect positions): 70 s on 16 vCPUs (Intel Xeon).", "r²SCAN relaxation in a fixed cell, 4 runs (16 k-points): from 68 s (181 atoms, 5 steps) to 1.7 min (181 atoms, 9 steps) on 16 vCPUs (AMD EPYC), summing to 5.5 min.", "r²SCAN single point, 6 runs: from 41 s (181 atoms, 16 k-points) to 4.2 min (181 atoms, 98 k-points) on 16 vCPUs, summing to 12 min.", "r²SCAN single point (26 atoms, 112 k-points): 25 s on 4 vCPUs (AMD EPYC).", "Together these used 4.9 vCPU-hours.", "Its runs, timed or not, include those on the perfect crystal, but not any shared ones behind its element's energy."]}}